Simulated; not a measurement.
{"formula": "DyErCu2O2Se2", "space_group": "P4mm", "property": "effective masses", "method": {"name": "r²SCAN without spin–orbit coupling or phonons, as the bare bands' conductivity masses, averaged over each edge's carriers at 300 K", "program": "Our DFT code and BoltzTraP2 26.3.1", "known_error": "We have no test with 4f electrons in the core, and in our tests against HSE06 with spin–orbit coupling, r²SCAN's mean masses were 8% off for the electrons of 12 semiconductors and 13% off for the holes of nine, which were mostly too light."}, "notes": ["A carrier's mass is the harmonic mean over directions.", "The distance to the next band is the least at one k-point, among the states within 0.1 eV of the edge.", "Real 4f levels, which are left out, can lie within the gap, and then take the place of a band edge.", "The remaining notes are on the crystal's structure and ground state.", "Dy and Er are calculated as trivalent, with their 4f electrons held in the core, so those moments and levels are left out. Their PAW files are pslibrary's, regenerated with an added f projector that was set by agreement with VASP.", "r²SCAN puts Cu's and Ag's filled d levels too high, so such a compound's gap is typically 0.6 to 1.1 eV too narrow, and can close."], "structure": {"cell": {"a": 3.844, "c": 8.725}, "sites": [["Dy", "1a", 0, 0, 0], ["Er", "1b", 0.5, 0.5, 0.2543], ["Cu", "2c", 0.5, 0, 0.6276], ["O", "2c", 0.5, 0, 0.13], ["Se", "1a", 0, 0, 0.4446], ["Se", "1b", 0.5, 0.5, 0.8117]], "relaxed_in": "r²SCAN", "starting_structure": "a calculated one from the Open Quantum Materials Database"}, "values": {"electron_mass_mₑ": 0.27, "electron_masses_by_direction_mₑ": {"in the ab plane": 0.23, "along c": 0.39}, "electron_density_of_states_mass_mₑ": 0.26, "effective_density_of_conduction_states_at_300_K_per_cm3": 3.4e+18, "conduction_bottom_at": "Γ", "distance_to_the_next_conduction_band_eV": 0.6, "hole_mass_mₑ": 0.82, "hole_masses_by_direction_mₑ": {"in the ab plane": 0.6, "along c": 2.9}, "hole_density_of_states_mass_mₑ": 2.5, "effective_density_of_valence_states_at_300_K_per_cm3": 1e+20, "valence_top_at": "Γ", "distance_to_the_next_valence_band_eV": 0.0}, "ground_state": {"method": "r²SCAN", "program": "our DFT code", "energy_above_hull_meV_per_atom": 14, "magnetic_order_without_4f_moments": "none"}, "notes_on_the_results": {"notes": ["Two bands meet at the valence top, to within 5 meV."]}, "run_times": {"this_property": ["Our DFT code, r²SCAN single point with band energies, 3 runs (8 atoms, 72 k-points): from 13 s (bands at 1 k-point) to 40 s (bands at 118 k-points) on 4 vCPUs (Intel Xeon), summing to 80 s.", "Our DFT code, r²SCAN single point with band energies, 4 runs (8 atoms, 72 k-points): from 10 s (bands at 252 k-points) to 21 s (bands at 320 k-points) on 16 vCPUs (Intel Xeon), summing to 65 s.", "BoltzTraP2, band interpolation and Boltzmann transport (8 atoms, 3 bands, 641 irreducible k-points): 28 s on 4 vCPUs (Intel Xeon).", "Together these used 25 vCPU-minutes."]}}